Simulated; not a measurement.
{"formula": "Ga8O5(BO4)(BO3)3", "space_group": "Cm", "property": "band gap", "method": {"name": "HSE06, without phonons or spin–orbit coupling, but for the values that name the coupling", "program": "dft", "known_error": "In our tests on crystals other than halides to which it gave 4 to 6 eV, HSE06 missed 14 measured band gaps by 0.4 eV on average, nearly always too narrow, and 28 edges of absorption by as much, either way."}, "notes": ["Coordinates of k are in the reciprocal axes of the conventional cell."], "caution": "The crystal's structure or ground state is in some doubt; see the notes after the results.", "structure": {"cell": {"a": 15.157, "b": 5.738, "c": 10.84, "beta": 134.01}, "sites": [["Ga", "2a", 0, 0, 0], ["Ga", "2a", 0.014, 0, 0.5555], ["Ga", "2a", 0.1478, 0, 0.4558], ["Ga", "2a", 0.8184, 0, 0.1646], ["Ga", "4b", 0.2423, 0.2491, 0.3237], ["Ga", "4b", 0.2455, 0.2474, 0.8314], ["B", "2a", 0.2048, 0, 0.0426], ["B", "2a", 0.4914, 0, 0.0368], ["B", "2a", 0.4916, 0, 0.5978], ["B", "2a", 0.7285, 0, 0.5608], ["O", "2a", 0.0735, 0, 0.9248], ["O", "2a", 0.127, 0, 0.245], ["O", "2a", 0.1935, 0, 0.6727], ["O", "2a", 0.2475, 0, 0.9548], ["O", "2a", 0.3659, 0, 0.478], ["O", "2a", 0.6141, 0, 0.1747], ["O", "2a", 0.7501, 0, 0.7058], ["O", "2a", 0.7858, 0, 0.9693], ["O", "2a", 0.8491, 0, 0.4249], ["O", "2a", 0.9879, 0, 0.3558], ["O", "4b", 0.0581, 0.2953, 0.66], ["O", "4b", 0.2178, 0.2927, 0.4862], ["O", "4b", 0.2584, 0.2127, 0.162], ["O", "4b", 0.4263, 0.2079, 0.9642]], "relaxed_in": "r²SCAN", "starting_structure": "a calculated one from the Materials Project"}, "values": {"band_gap_eV": 4.82, "gap_type": "indirect, but nearly direct", "valence_top_at": "zone-boundary point k = (1, 0, −0.5)", "conduction_bottom_at": "Γ", "least_direct_gap_eV": 4.84, "least_direct_gap_at": "Γ", "band_gap_with_spin_orbit_eV": 4.82}, "measured": ["Measured on Ga4B2O9 (C2/m): band gap 4.46 eV (powder, hydrothermal synthesis).", "Measured on Ga4B2O9 (C2/m): band gap 4.46 eV (powder, sol-gel synthesis)."], "ground_state": {"method": "r²SCAN", "program": "dft", "energy_above_hull_meV_per_atom": 31, "band_gap_eV": 3.58, "magnetic_order": "none"}, "notes_on_the_results": {"notes": ["Spin–orbit coupling doesn't change the gap in r²SCAN on this structure, and so is taken not to change HSE06's.", "The remaining notes are on the crystal's structure and ground state.", "Learned potentials relaxed some other structures of this formula and put them higher, and DFT didn't calculate them, so one may still be lower."]}, "run_times": {"this_property": ["HSE06 single point with band energies (30 atoms, 24 k-points, bands at 3 k-points): 35 s on 16 vCPUs (AMD EPYC).", "r²SCAN+SOC single point with band energies (30 atoms, 36 k-points, with a search for the band edges over many further k-points): 98 s on 16 vCPUs (AMD EPYC).", "Together these used 35 vCPU-minutes.", "Of these, the runs added for a study of the band edges with spin–orbit coupling (methods run: r²SCAN+SOC) used 26 vCPU-minutes.", "A calculation may also rest on runs that weren't added for it."]}}